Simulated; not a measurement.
{"title": "A matched pair for the selective deposition of Mo: MoCp₂H₂, with no inhibitor, on H-terminated Si and on SiO₂", "precursor": "MoCp₂H₂ [bis(cyclopentadienyl)dihydridomolybdenum]", "co-reactant": "H₂ [hydrogen]", "series": ["Selective deposition: MoCp₂H₂ [bis(cyclopentadienyl)dihydridomolybdenum], with no inhibitor, on two surfaces. The first is each member in turn, and the second is amorphous SiO₂ with 4.1 OH per nm²", "Selective deposition: each precursor, with no inhibitor, on two surfaces. The first is Si(100)-(2×1), with one H on each dimer atom, and the second is amorphous SiO₂ with 4.1 OH per nm²"], "method": "Plane-wave PAW DFT, on periodic slabs. Learned potentials quenched any glass and proposed the poses and paths, and r²SCAN+rVV10 refined the lowest, so it gives the structures, bond lengths and charges. The other functionals' energies are single points on those structures, with hybrids only where the slab has a gap. A lower pose or path may exist, and only a few sorts of first reaction were searched.", "known_errors": "Such calculations failed our test of whether they predict a measured selectivity. A kinetic rule, which we fixed beforehand, turned their energies into a call of growth on one surface, on the other, or with no selectivity. It was right for 22 of 50 published cases (44%), where always saying “no selectivity” is right for 25. Of the 25 selective cases it got 6 and had 3 backwards, and it called 9 of the other 25 selective. Where all the functionals agreed it was right for 19 of 38. On 24 further cases it got 11, as does that same guess. This tests the slabs, the energies and that rule together, and says nothing of any one energy's accuracy. The simpler comparisons of rates that are given here weren't tested themselves, and neither they nor the methods' agreement should be read as a forecast of whether or where a film grows. Each surface is one small, ideal patch, which is taken to stay as it is. A rate is that of the most reactive site that was found, however scarce, so a face with few such sites can seem as reactive as one with many. Steps, grain boundaries, dirt, later reactions, the precursor's decomposition in the gas and the growth of nuclei are left out, so a ratio of first steps' rates isn't a film's selectivity. This method's transition states missed our check against measurements: r²SCAN+rVV10 put 18 of 19, mostly of small molecules on silicon and metals, lower against the gas than experiments do, and was off by 0.38 eV on average (76% of their mean size, or 3.7 decades in a rate at 250 °C), and rev-vdW-DF2 by 0.30 eV (59%). A second check judged r²SCAN+rVV10's mean errors by pass marks that we fixed beforehand. Its measurements are mostly of small molecules, and its desorptions mostly of weakly bound ones, near 200 K. The 55 free-energy barriers to desorption from metals were 22% off, mostly too high, which passes, but is no better than guessing one value for all (rev-vdW-DF2 was 30% off, mostly too low, and misses). Without Au and Ag r²SCAN+rVV10's error is 32%, which would miss. The 31 on bare oxides and graphite were 18% off, which passes (rev-vdW-DF2 was 29% off, and misses). The 20 prefactors of desorption were 1.5 decades off, mostly too high, which only just passes, but is no better than guessing one value for all. The 16 free-energy barriers to a first reaction on metals were 26% off, mostly too low, which misses (rev-vdW-DF2 was 26% off, mostly too low, and misses). The 14 free-energy barriers to a layer's decomposition on metals were 51% off, mostly too high, which misses, and is no better than guessing one value for all (rev-vdW-DF2 was 50% off, and misses). The worst was four times too high, in a perfect layer that left its fragments no free site, and 3 more layers gave no value. The 10 chances that a precursor reacts at a collision were 4.2 decades off, too high in 8, which misses, and is no better than guessing one value for all (rev-vdW-DF2 was 4.0 decades off, too high in 8, and misses). About half of those references are our estimates from the dose that saturates a face, whereas the calculation is for its best site. The 12 chances that H₂ or CH₄ reacts at a collision with a metal were 1.6 decades off, too high in 12, which passes (rev-vdW-DF2 was 1.0 decades off, too high in 10, and passes). The 43 full layers' densities were 27% off, which misses. On metals the outcome was right for 42 of 43 molecules that react on heating, and 18 of 27 that leave whole, which misses. Another 5 of its slowest cases hadn't ended. No rate was checked for a precursor of Mo, Ru or Hf, on a native oxide, or for any precursor on a layer. Our H-terminated Si(100) is taken to keep all its H, but a dimer's loss of H₂ costs only 2.2 eV on average in r²SCAN+rVV10. So a hot face has some bare dimers, whose reactions are left out, and can outweigh those that are given. The SiO₂ slab isn't in its lowest form. The values here count from the slab as it was prepared, unless they say otherwise.", "definitions": "Energies are electronic ones, in eV, with no zero-point term. A binding energy, a top and a reaction energy count from the surface and the molecule apart, and are negative where they lie lower. A reaction's top is its highest saddle, or what stands in for one, and its products may lie higher still. Its barrier is that top above the whole molecule's bound state, as it's given. No barrier was searched between that state and the gas or a path's start, so the desorption barrier is taken as the binding's size. A reaction's values are those of the site where its path was followed, and its product may lie lower at another. A table of the fastest reaction's rates takes each method's own fastest at each temperature. A star marks what is bound to the surface, and ·H a molecule or ligand that has taken up a hydrogen.", "rates": {"about": "Rates are by transition-state theory, from each named method's energies on r²SCAN+rVV10's structures, with a value for each temperature. The spread is the range of the methods' logarithms. rev-vdW-DF2 and optB88-vdW are close kin, so their agreement shows little. Gases are ideal, with their translation, rigid rotation, symmetry number and spin. Calculated vibrations are r²SCAN+rVV10's harmonic ones, of the whole molecule and of the surface's light atoms that it engages. A small imaginary one counts as real, and any under 50 cm⁻¹ is raised to that. Estimated vibrations come from a rule of ours, which turns a gas's rigid motions into soft vibrations and is fitted to calculated ones, so their prefactors are only typical ones. On 919 calculated states, most of them outside that fit, it misses the free energy's thermal part by 12% on average (about 13-fold in a rate at 280 °C), and by far more with bulky ligands, so it's shifted to match a like calculated state where there is one. Where H₂ meets a precursor's fragment, the estimate for a top or an added product is instead the median of the like calculated ones, which misses those by 7% on average. Every site is taken to cover 0.2 nm², to match the calculated one, to ignore its neighbours and to trap each molecule that strikes it while it's empty. Desorption follows from that by detailed balance. “At once” marks a constant over kT/h, about 10¹³ s⁻¹, where this theory fails and no spread is given. A reaction's rate is how fast an unreacted site is converted for good, if that were its only reaction. A product can fall back until its by-product leaves, or until a further step uses it up, which is assumed to take a second. Only the time that a site spends unreacted is counted, so a rate can exceed that step's. The rate includes the wait for a molecule, so it can't exceed the collisions, and methods that all reach that limit may still differ on the barrier. Tunnelling, other conformers and a weakly bound molecule's free gliding are left out, so the spread isn't the whole error. These are single steps on an ideal face, and not rates of growth.", "celsius": [150, 250, 350], "pressures_Pa": {"precursor": 10, "co-reactant": 100}}, "surfaces": {"H-terminated Si": {"is": "Si(100)-(2×1), with one H on each dimer atom", "note": "This is the flat monohydride, whereas a wafer that was last cleaned in HF is rougher and richer in H.", "slab's_band_edges_from_the_vacuum_eV": {"r²SCAN+rVV10": {"highest_filled": -5.24, "lowest_empty": -3.56}, "HSE06-D3(BJ)": {"highest_filled": -5.49, "lowest_empty": -3.37}}}, "SiO₂": {"is": "amorphous SiO₂ with 4.1 OH per nm²", "note": "This is one patch of 1.5 nm² of one glass, whose sites differ from each other and from other patches'. It has strained small rings, and hollows about 5 Å deep.", "slab's_band_edges_from_the_vacuum_eV": {"r²SCAN+rVV10": {"highest_filled": -8.15, "lowest_empty": -1.93}, "HSE06-D3(BJ)": {"highest_filled": -9.09, "lowest_empty": -1.75}}}}, "precursor_on_the_clean_surfaces": {"SiO₂": {"cell": "1.45 nm², 101 atoms before the gas, 1×1 k-points and 540 eV", "whole_molecule": {"held_by": "3 dihydrogen bonds between its H and the face's H", "shortest_distances_Å": {"its H to the face's H": 1.71}, "bader_charge_of_the_bound_molecule_e": 0.11, "binding_energy_eV": {"r²SCAN+rVV10": -1.25, "rev-vdW-DF2": -1.16, "optB88-vdW": -1.42, "HSE06-D3(BJ)": -1.36}, "vibrations": "calculated", "desorption": {"log10_prefactor_per_second_at_250_C": 17.3, "log10_rate_constant_per_second": {"r²SCAN+rVV10": [3.9, 6.5, 8.2], "rev-vdW-DF2": [5.0, 7.4, 9.0], "optB88-vdW": [1.9, 4.9, 6.9], "HSE06-D3(BJ)": [2.5, 5.4, 7.3], "ωB97M-V": [3.2, 5.9, 7.7], "spread": [3.1, 2.5, 2.1]}}}, "fastest_reaction_by_r²SCAN+rVV10_at_250_C": {"equation": "O–H* + MoCp₂H₂ → O–MoH(C₅H₅)₂* + H₂", "doubts": ["Some of these results are doubtful; see the notes after them."], "sort": "exchange of its H with the face's O–H", "lengths_at_its_top_Å": {"O–H, parting": 2.14, "Mo–H, parting": 2.48, "H–H, forming": 0.76, "Mo–O, forming": 2.92}, "desorption_barrier_of_the_by_product_eV": {"r²SCAN+rVV10": 0.06, "rev-vdW-DF2": 0.06, "optB88-vdW": 0.08, "HSE06-D3(BJ)": 0.08, "ωB97M-V": 0.08, "spread": "0.02 eV"}, "vibrations": "calculated", "log10_prefactor_per_second_at_250_C": 13.0, "notes_on_the_results": {"doubts": ["Bonds changed as its surface was relaxed, so that may differ from its description."]}}, "other_reactions": [{"equation": "O–H* + MoCp₂H₂ → O–MoH₂(C₅H₅)* + CpH"}]}}, "co_reactant_on_the_clean_surface": {"H-terminated Si": {"cell": "1.18 nm², 80 atoms before the gas, 2×2 k-points and 510 eV", "whole_molecule": {"held_by": "no bond or hydrogen bond, going by distances", "shortest_distances_Å": {"its H to the face's H": 2.64}, "binding_energy_eV": {"r²SCAN+rVV10": -0.04, "rev-vdW-DF2": -0.05, "optB88-vdW": -0.07, "HSE06-D3(BJ)": -0.08, "ωB97M-V": -0.08, "spread": "0.04 eV"}, "vibrations": "calculated", "desorption": {"log10_prefactor_per_second_at_250_C": 12.4, "log10_rate_constant_per_second": {"r²SCAN+rVV10": ["at once", 12.9, 12.8], "rev-vdW-DF2": [12.8, 12.8, 12.7], "optB88-vdW": [12.6, 12.6, 12.6], "HSE06-D3(BJ)": [12.5, 12.5, 12.4], "ωB97M-V": [12.5, 12.5, 12.5], "spread": [null, 0.4, 0.4]}}}, "fastest_reaction_by_r²SCAN+rVV10_at_250_C": {"equation": "H₂ → H* + H*, opening one of the face's Si–Si bonds", "sort": "scission of its H–H bond", "lengths_at_its_top_Å": {"H–H, parting": 0.88, "Si–Si, parting": 3.15, "H–Si, forming": 1.79}, "barrier_eV": {"r²SCAN+rVV10": 2.54, "rev-vdW-DF2": 2.47, "optB88-vdW": 2.51, "HSE06-D3(BJ)": 2.5, "ωB97M-V": 2.72, "spread": "0.25 eV (10%)"}, "top_eV": {"r²SCAN+rVV10": 2.5, "rev-vdW-DF2": 2.42, "optB88-vdW": 2.44, "HSE06-D3(BJ)": 2.42, "ωB97M-V": 2.64, "spread": "0.22 eV (9%)"}, "reaction_energy_eV": {"r²SCAN+rVV10": -0.21, "rev-vdW-DF2": -0.17, "optB88-vdW": -0.25, "HSE06-D3(BJ)": -0.23, "ωB97M-V": -0.33, "spread": "0.16 eV (76%)"}, "vibrations": "calculated", "log10_prefactor_per_second_at_250_C": 10.6}, "log10_rate_of_the_fastest_reaction_per_site_per_second": {"r²SCAN+rVV10": [-25.9, -20.1, -16.2], "rev-vdW-DF2": [-24.8, -19.3, -15.5], "optB88-vdW": [-25.2, -19.5, -15.7], "HSE06-D3(BJ)": [-24.8, -19.3, -15.5], "ωB97M-V": [-27.5, -21.5, -17.3], "spread": [2.7, 2.2, 1.8]}}}, "co_reactant_on_what_the_precursor_leaves_at_250_C": {"H-terminated Si": {"cell": "1.18 nm², 92 atoms before the gas, 2×2 k-points and 510 eV", "doubts": ["Some of these results are doubtful; see the notes after them."], "whole_molecule": {"held_by": "no bond or hydrogen bond, going by distances", "shortest_distances_Å": {"its H to the face's Si": 3.34}, "binding_energy_eV": {"r²SCAN+rVV10": -0.05, "rev-vdW-DF2": -0.06, "optB88-vdW": -0.08, "HSE06-D3(BJ)": -0.08, "spread": "0.03 eV"}, "vibrations": "calculated", "desorption": {"log10_prefactor_per_second_at_250_C": 12.2, "log10_rate_constant_per_second": {"r²SCAN+rVV10": [12.7, 12.6, 12.5], "rev-vdW-DF2": [12.6, 12.6, 12.5], "optB88-vdW": [12.4, 12.4, 12.3], "HSE06-D3(BJ)": [12.4, 12.4, 12.3], "spread": [0.3, 0.2, 0.2]}}}, "fastest_reaction_by_r²SCAN+rVV10_at_250_C": {"equation": "MoH₂(C₅H₅)* + H₂ → MoH₃* + CpH", "doubts": ["Some of these results are doubtful; see the notes after them."], "sort": "transfer of its hydrogen to the fragment's C₅H₅", "lengths_at_its_top_Å": {"H–H, parting": 0.75, "H–C, forming": 2.83, "Mo–H, forming": 2.51}, "reaction_energy_with_the_by_product_in_the_gas_eV": {"r²SCAN+rVV10": 3.47, "rev-vdW-DF2": 3.32, "optB88-vdW": 3.24, "HSE06-D3(BJ)": 3.57, "spread": "0.33 eV (10%)"}, "the_same_with_the_product_settled_to_a_lower_form_which_the_rates_do_not_use_eV": {"r²SCAN+rVV10": 3.01, "rev-vdW-DF2": 2.92, "optB88-vdW": 2.85, "HSE06-D3(BJ)": 3.12, "spread": "0.27 eV (9%)"}, "desorption_barrier_of_the_by_product_eV": {"r²SCAN+rVV10": 2.91, "rev-vdW-DF2": 2.8, "optB88-vdW": 2.72, "HSE06-D3(BJ)": 3.13, "spread": "0.41 eV (14%)"}, "vibrations": "calculated", "log10_prefactor_per_second_at_250_C": 10.3, "notes_on_the_results": {"doubts": ["By r²SCAN+rVV10 at 250 °C its product mostly falls back, so its rate rests on the assumed further step, and would be higher if that is quicker.", "Bonds other than its own changed too, and the energies include that."]}}, "log10_rate_of_the_fastest_reaction_per_site_per_second": {"rev-vdW-DF2": [-17.8, -16.3, -15.3], "optB88-vdW": [-17.7, -16.3, -15.3], "HSE06-D3(BJ)": [-16.7, -15.5, -14.6]}, "notes_on_the_results": {"doubts": ["D3's coefficients for Mo switch near these structures, by a step of about 0.12 eV for each such atom, so HSE06-D3(BJ)'s values are less sure."]}}, "SiO₂": {"cell": "1.45 nm², 122 atoms before the gas, 1×1 k-points and 540 eV", "whole_molecule": {"held_by": "no bond or hydrogen bond, going by distances", "shortest_distances_Å": {"its H to the face's H": 2.27}, "bader_charge_of_the_bound_molecule_e": 0.0, "binding_energy_eV": {"r²SCAN+rVV10": -0.14, "rev-vdW-DF2": -0.14, "optB88-vdW": -0.16, "HSE06-D3(BJ)": -0.17, "ωB97M-V": -0.14, "spread": "0.03 eV (21%)"}, "vibrations": "calculated", "desorption": {"log10_prefactor_per_second_at_250_C": 13.1, "log10_rate_constant_per_second": {"r²SCAN+rVV10": [12.6, 12.7, 12.7], "rev-vdW-DF2": [12.5, 12.6, 12.7], "optB88-vdW": [12.3, 12.5, 12.6], "HSE06-D3(BJ)": [12.2, 12.4, 12.5], "ωB97M-V": [12.5, 12.6, 12.7], "spread": [0.4, 0.3, 0.2]}}}, "fastest_reaction_by_r²SCAN+rVV10_at_250_C": {"equation": "MoH(C₅H₅)₂* + H₂ → MoH₂(C₅H₅)₂* + H*, with that H on an atom that held the fragment, and then MoC₁₀H₁₂ leaves to the gas", "doubts": ["Its top is the highest structure on the lowest way through all that DFT's search calculated, and may be no true saddle.", "Some of these results are doubtful; see the notes after them."], "sort": "scission of its H–H bond across the fragment's bond to the face", "lengths_at_its_top_Å": {"H–H, parting": 0.76, "H–O, forming": 2.15, "Mo–H, forming": 2.48}, "reaction_energy_with_the_by_product_in_the_gas_eV": {"r²SCAN+rVV10": 0.87, "rev-vdW-DF2": 0.86, "optB88-vdW": 1.23, "HSE06-D3(BJ)": 0.81, "ωB97M-V": 0.92, "spread": "0.42 eV (48%)"}, "desorption_barrier_of_the_by_product_eV": {"r²SCAN+rVV10": 1.19, "rev-vdW-DF2": 1.1, "optB88-vdW": 1.38, "HSE06-D3(BJ)": 1.29, "ωB97M-V": 1.21, "spread": "0.28 eV (24%)"}, "vibrations": "calculated", "log10_prefactor_per_second_at_250_C": 11.6, "notes_on_the_results": {"doubts": ["An approximate top stands in for its transition state, so its rate is rough.", "Its by-product was taken away and the rest relaxed. A short scan of any bond that held it met nothing harder than the reaction itself, but no saddle was searched for, so the rate is an upper limit."]}}, "log10_rate_of_the_fastest_reaction_per_site_per_second": {"r²SCAN+rVV10": [-9.2, -6.6, -4.8], "rev-vdW-DF2": [-9.0, -6.5, -4.7], "optB88-vdW": [-8.9, -6.4, -4.6], "HSE06-D3(BJ)": [-9.0, -6.4, -4.7], "ωB97M-V": [-9.7, -7.0, -5.1], "spread": [0.8, 0.6, 0.5]}, "other_reactions": [{"equation": "MoH(C₅H₅)₂* + H₂ → MoH₂(C₅H₅)* + CpH", "doubts": ["Some of these results are doubtful; see the notes after them."], "r²SCAN+rVV10": {"reaction_energy_with_the_by_product_in_the_gas_eV": 2.04}, "notes_on_the_results": {"doubts": ["Its top is a constrained structure, and no saddle."]}}]}}, "comparison": {"about": "These are calculated steps on ideal slabs, and no forecast of whether or where a film grows, even where the methods agree. A rule that we built on such steps called 22 of 50 published cases of selective deposition rightly (44%), where always saying “no selectivity” gets 25. What follows comes from the same states as the rates above. The precursor's uptake is how often an empty site gains it for at least a second. Where the bound molecule stays that long, every collision is assumed to count, less any that a calculated saddle before that state turns back. Otherwise it's the collisions times the chance of its likeliest reaction that leaves its central atom there. It has a range where a product can fall back or carry that atom off, or where the whole molecule, if it ignored its neighbours, would fill most sites but leaves within a second, as the further step that uses that state up takes a second or no time. Where r²SCAN+rVV10 has a by-product leave within that second, its calculated exit is the further step, and gives no range.", "log10_of_the_precursor's_uptake_on_H-terminated Si_over_that_on_SiO₂": {"r²SCAN+rVV10": ["-17.1 to -9.6", -7.8, -6.5], "rev-vdW-DF2": ["-11.8 to -8.8", -7.1, -6.0], "optB88-vdW": ["-15.1 to -12.2", -9.9, -8.3], "HSE06-D3(BJ)": ["-14.8 to -6.8", -5.6, -4.7], "spread": [5.4, 4.3, 3.6]}, "at_250_C": "By r²SCAN+rVV10, on H-terminated Si the precursor is taken up by reacting (Si–H* + MoCp₂H₂ → Si–MoH₂(C₅H₅)* + CpH), at under 10^-10 s⁻¹. On H-terminated Si part of that reaction's way has no calculated top, so the rate may be too high. On H-terminated Si that reaction may have an easier way than the one that is given, so the rate may be too low. On SiO₂ the precursor is taken up by reacting (O–H* + MoCp₂H₂ → O–MoH(C₅H₅)₂* + H₂), at about 10^-3 s⁻¹. Its calculated uptake is at least tenfold faster on SiO₂ by all 4 methods."}, "run_times": {"about": "Measured hours of all the calculations that this pair draws on, most of which other records share. A card is a GPU.", "programs": ["dft", "dft", "PET-MAD-S 1.6.0", "simple-dftd3 1.7"], "r²SCAN+rVV10": {"core_hours": 696.62}, "rev-vdW-DF2": {"core_hours": 25.55}, "optB88-vdW": {"core_hours": 25.67}, "HSE06-D3(BJ)": {"core_hours": 77.63, "card_hours": 0.09}, "ωB97M-V": {"core_hours": 81.4, "card_hours": 0.21}, "searches, and other runs": {"core_hours": 298.41, "card_hours": 0.31}}}